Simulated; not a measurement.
{"formula": "Mn2Co3Ge", "space_group": "P-3m1", "property": "magnetic moments under pressure", "method": {"name": "r²SCAN, from cells of slightly less and more volume with the shape and atoms relaxed, at 0 K", "program": "dft", "known_error": "In our tests of r²SCAN on three strongly magnetic metals, the net moment's fall with pressure was within 12% of the measured one in two of them, but three times too small in YFe₂, and in 29 crystals whose d ln m/d ln V was 1 or more, another meta-GGA found no magnetic order in half, and typically differed by a factor of two in the rest."}, "notes": ["r²SCAN can give V, Cr or Mn moments that are too large, or that the real metal lacks, and may then make it far too soft. In one test, on ten metals in which a third or more of the atoms were of those elements and had at least 1 μB, three bulk moduli were 24 to 43% below the measured ones, and the rest within 18%.", "The remaining notes are on the crystal's structure and ground state.", "r²SCAN puts the magnetic metals Cr, Fe and Co too low in energy beside many of their compounds, so one that has been made can seem unstable, most of all where that element is among its competing phases.", "r²SCAN can give a metal moments that are too large, or that the real one lacks, and can choose the wrong order.", "r²SCAN's large moments on Mn made several metals' volumes over 5% too large in our tests."], "values": {"log_moment_slope_with_log_volume": 0.31, "hydrostatic_bulk_modulus_GPa": 208}, "structure": {"cell": {"a": 4.018, "c": 9.855}, "sites": [["Mn", "1a", 0, 0, 0], ["Mn", "1b", 0, 0, 0.5], ["Mn", "2d", "1/3", "2/3", 0.1659], ["Co", "2c", 0, 0, 0.2511], ["Co", "2d", "1/3", "2/3", 0.418], ["Co", "2d", "1/3", "2/3", 0.9163], ["Ge", "2d", "1/3", "2/3", 0.6671]], "relaxed_in": "r²SCAN", "starting_structure": "a guess, made by putting other elements into another crystal's structure, and relaxing or resizing it with learned potentials"}, "ground_state": {"method": "r²SCAN", "program": "dft", "energy_above_hull_meV_per_atom": 19, "magnetic_order": "ferromagnetic"}, "notes_on_the_results": {"notes": ["With 2% less and more volume (steps of 0.02 in ln V), and the shape and atoms relaxed, in the same magnetic order, the pressure changes by +4.37 and −3.94 GPa, which is a bulk modulus of 208 GPa. Each 1% of volume changes a by 0.33% and c by 0.34%.", "The integral of the spin density's size, which is 1.70 μB per atom, changes by −0.57% when squeezed and by +0.66% when stretched, so d ln m/d ln V is 0.31. The net moment changes by −0.011 and +0.021 μB per formula unit."]}, "run_times": {"this_property": ["r²SCAN relaxation in a fixed cell, 5 runs (12 atoms, 576 k-points, spin-polarised): from 16 s (1 step) to 28 s (3 steps) on 16 vCPUs (AMD EPYC), summing to 1.8 min."]}}